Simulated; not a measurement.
{"formula": "C12H18N4O6", "space_group": "P2_1/c", "property": "relaxed structure and formation energy", "method": {"name": "r²SCAN+rVV10", "program": "dft", "known_error": "On molecular and organic crystals with hydrogen in our tests, none with a Hubbard U, it put 14 formation energies 0.1 eV per atom below their measured enthalpies, and made volumes 5% too small, on average. Its competing phases and elements may have used any of our builds. Put on one zero, their energies agreed within 0.13 meV per atom in nine of ten, but about one magnetic run in fifty ended in another state."}, "notes": ["The hull is built from a list of measured and predicted phases of these elements, in the same method. Most of those were relaxed by a learned potential and then loosely by DFT, which in a few left the potential's cell as it was.", "The formation energy leaves out zero-point energy, which matters with so much hydrogen.", "The cohesive energy is relative to free atoms, and not to free molecules.", "An organic compound can lie far above the hull and still keep, since its bonds change only over high barriers.", "The groups are judged by their atoms' distances, and leave out bonds to metals.", "A label such as C1 counts that element's sites, in the structure's order.", "The formation energy is relative to graphite, H₂ molecules, O₂ molecules and N₂ molecules.", "Our list of phases has no other structure of this formula, so none was compared.", "In a crystal of molecules, the gap in r²SCAN+rVV10 was typically 35 to 45% narrower than by G₀W₀ in our tests."], "values": {"formation_energy_eV_per_atom": -0.256, "energy_above_hull_meV_per_atom": 326, "cohesive_energy_eV_per_atom": 4.53, "band_gap_eV": 2.42, "gap_is_direct": true, "least_direct_gap_eV": 2.42, "density_g_per_cm3": 1.45, "volume_Å3_per_atom": 8.99, "magnetic_order": "none", "covalent_groups_of_non_metals_per_formula_unit": {"C12H18N4O6": 1}, "dimensions_of_bonding": 0, "is_polar": false, "nearest_neighbours_Å": {"H–O": 0.99, "C–H": 1.08, "C–O": 1.22, "C–N": 1.29}, "neighbours": {"C1 and C5": "3 H at 1.08 to 1.09 Å and 1 C at 1.49 to 1.51 Å", "C2 and C3": "1 N at 1.29 to 1.30 Å and 2 C at 1.45 to 1.50 Å", "C4": "2 O at 1.22 and 1.31 Å (125° apart) and 1 C at 1.50 Å", "C6": "2 H at 1.09 Å (110° apart), 1 O at 1.47 Å and 1 C at 1.51 Å (O–C–C 109°)", "H1, H2, H3, H4, H5, H7, H8 and H9": "1 C at 1.08 to 1.09 Å", "H6": "1 O at 0.99 Å, facing 1 O at 1.69 Å (O–H···O 176°)", "O1": "2 C at 1.31 and 1.47 Å (118° apart)", "O2": "1 H at 0.99 Å and 1 N at 1.37 Å", "O3": "1 C at 1.22 Å", "N1": "1 C at 1.30 Å and 1 N at 1.37 Å (C–N–N 115°)", "N2": "1 C at 1.29 Å and 1 O at 1.37 Å (C–N–O 113°)"}, "lowest_mixture_of_other_formulas": [{"formula": "(NH4)2CO3·H2O", "space_group": "Pnma", "share_of_atoms": 0.425, "formation_energy_eV_per_atom": -0.855, "structure_is_from": "OQMD"}, {"formula": "C", "share_of_atoms": 0.263}, {"formula": "NH3·H2O", "space_group": "Pbca", "share_of_atoms": 0.175, "formation_energy_eV_per_atom": -0.675}, {"formula": "NH4CH2O2N", "space_group": "Ibam", "share_of_atoms": 0.138, "formation_energy_eV_per_atom": -0.731, "structure_is_from": "the Materials Project"}], "energy_above_that_mixture_meV_per_atom": 326}, "structure": {"cell": {"a": 10.301, "b": 8.44, "c": 8.333, "beta": 96.84}, "sites": [["C", "4e", -0.002, 0.2169, 0.3907], ["C", "4e", 0.0828, 0.6366, 0.6229], ["C", "4e", 0.206, 0.6373, 0.7278], ["C", "4e", 0.3011, 0.9953, 0.2121], ["C", "4e", 0.311, 0.1237, 0.736], ["C", "4e", 0.3857, 0.2595, 0.8202], ["H", "4e", 0.031, 0.1878, 0.2743], ["H", "4e", 0.0621, 0.6171, 0.0786], ["H", "4e", 0.082, 0.2313, 0.4811], ["H", "4e", 0.2307, 0.0864, 0.8017], ["H", "4e", 0.2728, 0.1549, 0.6125], ["H", "4e", 0.3607, 0.6615, 0.4799], ["H", "4e", 0.3769, 0.0231, 0.7307], ["H", "4e", 0.416, 0.2334, 0.9468], ["H", "4e", 0.4698, 0.2054, 0.2607], ["O", "4e", 0.2985, 0.1035, 0.3244], ["O", "4e", 0.353, 0.741, 0.9128], ["O", "4e", 0.3743, 0.5049, 0.6069], ["N", "4e", 0.0578, 0.5021, 0.5495], ["N", "4e", 0.2333, 0.7555, 0.8236]], "relaxed_in": "r²SCAN+rVV10", "before_relaxation": {"source": "a measured one from the Crystallography Open Database", "space_group": "P2_1/c", "cell": {"a": 10.859, "b": 8.307, "c": 8.847, "beta": 99.78}, "sites": [["C", "4e", 0.0009, 0.2278, 0.3746], ["C", "4e", 0.0814, 0.6294, 0.626], ["C", "4e", 0.2048, 0.6298, 0.7247], ["C", "4e", 0.2976, 0.9976, 0.2006], ["C", "4e", 0.3173, 0.1145, 0.6974], ["C", "4e", 0.384, 0.2478, 0.7854], ["H", "4e", 0.0137, 0.2057, 0.2719], ["H", "4e", 0.0377, 0.6364, 0.0862], ["H", "4e", 0.0799, 0.2489, 0.4385], ["H", "4e", 0.2514, 0.0771, 0.7485], ["H", "4e", 0.2823, 0.1514, 0.5964], ["H", "4e", 0.3626, 0.7002, 0.4704], ["H", "4e", 0.3745, 0.028, 0.6899], ["H", "4e", 0.4193, 0.211, 0.8877], ["H", "4e", 0.452, 0.2159, 0.2355], ["O", "4e", 0.2975, 0.1187, 0.2954], ["O", "4e", 0.349, 0.7263, 0.9079], ["O", "4e", 0.3647, 0.515, 0.6056], ["N", "4e", 0.059, 0.5003, 0.5465], ["N", "4e", 0.2295, 0.742, 0.8245]]}}, "measured": ["Measured at an unlisted temperature: a = 10.859 Å, b = 8.307 Å, c = 8.847 Å and β = 99.78° (Li et al., Acta Crystallographica E, 2012; COD 2234067). The relaxed volume is 8.5% smaller. In the measured cell, the relaxed fractional coordinates put the farthest atom 0.56 Å from its measured place."], "notes_on_the_results": {"notes": ["DFT reaches this structure both by itself and after a learned potential has taken the relaxation's first steps. No distortion of lower symmetry was looked for, except any that an order of spins or orbitals brings, so the crystal may be unstable against one.", "Its volume ends 9% smaller than in the measured structure from which it began. The calculation leaves out thermal and zero-point expansion.", "The strongest bonds, judged by their lengths, form separate C₁₂H₁₈O₆N₄ groups, and the shortest contact between those is H–O at 1.69 Å. Between atoms other than H it is O–O at 2.68 Å.", "No moments survive from a start with parallel spins.", "The band gap is direct, at the zone-boundary point k = (0.5, 0, 0). The valence bands are as high at Γ, to within 0.01 eV. Here k is in the reciprocal axes of the conventional cell."]}, "run_times": {"relaxation_and_ground_state": ["The learned potential PET-MAD, first guess at the structure, which DFT may not use (80 atoms): 48 s on 4 vCPUs (AMD EPYC).", "r²SCAN+rVV10 single point, 2 runs (80 atoms, spin-polarised): 12 s (18 k-points) and 27 s (12 k-points) on 16 vCPUs.", "r²SCAN+rVV10 relaxation, 5 runs (80 atoms): from 9 s (18 k-points, 2 steps) to 34 s (18 k-points, 16 steps) on 16 vCPUs (AMD EPYC), summing to 99 s.", "r²SCAN+rVV10 single point with band energies, 2 runs (80 atoms, 18 k-points): 12 s (bands at 21 k-points) and 41 s (bands at 62 k-points) on 16 vCPUs.", "Together these used 54 vCPU-minutes."]}}